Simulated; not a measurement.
{"formula": "YScO3", "space_group": "P6_3cm", "property": "second-order optical susceptibility", "method": {"name": "r²SCAN perturbation theory to third order, for the electrons at low frequency with the ions held", "program": "The DFT code, with our own scripts for the figures over directions", "known_error": "In our tests on 17 crystals with gaps over 1.5 eV in r²SCAN, a main entry was typically 15% from the one measured with infrared light and at worst 3 times it, in NaNO₂, and small entries were far rougher."}, "notes": ["The response has local fields but no excitons, and keeps r²SCAN's own gap, which is about 3.7 eV on its k-mesh, though a mesh can miss the band edges.", "d is half of χ⁽²⁾, in Voigt's notation with x along a and z along c. Symmetry, and Kleinman's at low frequency, gives the entries that aren't listed, and all change sign in the inverted crystal.", "A powder's d is Kurtz and Perry's root mean square over orientations, which ignores phase matching. The largest d is a size, without its sign.", "Miller's ratio is the powder's d over the cube of the mean linear susceptibility.", "The remaining notes are on the crystal's structure and ground state.", "The gap in r²SCAN is typically 20 to 30% too narrow, by our tests."], "caution": "The crystal's structure or ground state is in some doubt; see the notes after the results.", "structure": {"cell": {"a": 6.168, "c": 12.178}, "sites": [["Y", "2a", 0, 0, 0], ["Y", "4b", "1/3", "2/3", 0.0382], ["Sc", "6c", 0.3337, 0, 0.2726], ["O", "2a", 0, 0, 0.2979], ["O", "4b", "1/3", "2/3", 0.2532], ["O", "6c", 0.3081, 0, 0.105], ["O", "6c", 0.3588, 0, 0.4392]], "relaxed_in": "r²SCAN", "starting_structure": "a calculated one from the Materials Project"}, "values": {"powder_d_pm_per_V": 0.43, "largest_d_with_pump_and_harmonic_polarised_alike_pm_per_V": 0.85, "light_polarised_for_that_d": "along c", "d_pm_per_V": {"d33": 0.85, "d31": -0.38}, "refractive_indices_for_light_polarised": {"across c": 1.974, "along c": 2.029}, "miller_ratio_pm_per_V": 0.017}, "ground_state": {"method": "r²SCAN", "program": "dft", "energy_above_hull_meV_per_atom": 24, "magnetic_order": "none"}, "notes_on_the_results": {"notes": ["The remaining notes are on the crystal's structure and ground state.", "Another structure of this formula, one from the Materials Project in space group Pnma, lies 9 meV per atom below the crystal."]}, "run_times": {"this_property": ["r²SCAN DFPT Raman tensors and χ⁽²⁾ with their ground state (30 atoms, 18 k-points, 32-point k-mesh for the density and further k-points of its own for the field's response): 1.7 min on 16 vCPUs (AMD EPYC)."]}}